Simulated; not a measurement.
{"formula": "Hf2CoB2", "space_group": "Cmmm", "property": "optical response and colour of a metal", "method": {"name": "r²SCAN", "program": "dft", "known_error": "In our tests on 21 metals, its reflectance near 633 nm missed the measured one by 4 percentage points in the median, but by 19 to 28 in copper, TiN and AuAl₂, and in an earlier test by 38 in VN."}, "notes": ["The spectrum is that of independent particles, without local fields or spin–orbit coupling. The free electrons' damping isn't calculated, but taken as 0.1 eV. The transitions between bands are smeared by 0.1 eV, and their lifetimes, which would smooth peaks and dips, are left out.", "A reflectance is a flat surface's at normal incidence, and the colour is that of its mirror reflection in daylight. They and ε are means over polarisations. The film is free-standing and has that mean ε, and the sunlight is AM1.5G. The sphere is far smaller than the wavelength, and a value for a range is a mean over photon energy. The dip is the lowest clear local minimum from 390 to 750 nm, and its place is only rough.", "These are the figures of the magnetic order that is given, and can change much with that order. The plasma energy and colour can be far off if the moments are false.", "The lowest plasmon is taken as the first energy at which ε₁ rises through zero with an ε₂ under 2, or under 5 if that zero is sharp. The strongest peak of energy loss can lie far higher. Over 8 eV ε₁ often grazes zero, so the plasmon can be many eV wide, and another zero could have counted. Its energy hasn't been tested against measurement.", "The remaining notes are on the crystal's structure and ground state.", "r²SCAN puts the magnetic metals Cr, Fe and Co too low in energy beside many of their compounds, so one that has been made can seem unstable, most of all where that element is among its competing phases.", "r²SCAN can give a metal moments that are too large, or that the real one lacks, and can choose the wrong order."], "caution": "The crystal's structure or ground state is in some doubt; see the notes after the results.", "structure": {"cell": {"a": 3.143, "b": 11.67, "c": 3.389}, "sites": [["Hf", "4i", 0, 0.1335, 0], ["Co", "2c", 0.5, 0, 0.5], ["B", "4j", 0, 0.2885, 0.5]], "relaxed_in": "r²SCAN", "starting_structure": "a calculated one from the Open Quantum Materials Database"}, "values": {"unscreened_plasma_energy_of_free_electrons_eV": 4.25, "least_unscreened_plasma_energy_over_polarisations_eV": 3.32, "polarisation_of_plasmon_and_onset": "along a", "lowest_plasmon_eV": 20.17, "interband_onset_eV": null, "reflectance_percent": {"450 nm": 46, "550 nm": 42, "633 nm": 41, "650 nm": 41}, "permittivity_at_633_nm": {"ε1": 7.0, "ε2": 13}, "dip_in_reflectance": {"wavelength_nm": 700, "reflectance_percent": 41}, "interband_ε2": {"0.5 eV": 34, "0.75 eV": 29, "1 eV": 18, "1.25 eV": 15, "1.5 eV": 14, "2 eV": 13, "3 eV": 15, "5 eV": 9.6}, "colour_CIELAB": {"L*": 71, "a*": 0, "b*": -3, "C*": 3}, "sunlight_absorbed_by_an_opaque_piece_percent": 50, "daylight_through_a_10_nm_film_percent": 31, "width_of_hyperbolic_range_eV": 0.0, "absorption_of_a_small_sphere_in_water_um2_per_um3": {"400 to 700 nm": 12, "700 to 1350 nm": 8.1}, "mean_interband_ε2_from_800_to_2500_nm": 21}, "ground_state": {"method": "r²SCAN", "program": "dft", "energy_above_hull_meV_per_atom": 57, "magnetic_order": "ferromagnetic", "kind_of_order_is_decided_in_this_method": false}, "notes_on_the_results": {"notes": ["The free electrons' plasma energy is 4.25 eV (4.9 along a, 3.3 along b and 4.3 along c). The plasmon is given for light polarised along a, where the crystal conducts best. That polarisation's ε₁ first rises through zero at 1.28 eV, but with an ε₂ of 8.7 that is too damped to count as a plasmon. The lowest zero that is sharp, or has little loss, is the plasmon at 20.17 eV.", "Up to 8 eV, the mean ε₂ of the transitions between bands has a local peak of 17 at 2.7 eV. For light polarised along a, the ε₂ of the transitions between bands is already over 1 at 0.3 eV, the lowest energy that is looked at, so no onset is given. A clear window, in which it stays under 1 just above the plasmon, is looked for only where the plasmon lies under 5 eV.", "At 633 nm, depending on the polarisation, it reflects 38% along a, 47% along b and 39% along c, a contrast of 9 points.", "The absorption of a small sphere of it in water has no strong, clear peak between 0.5 and 5 eV, but rises to 46 μm² per μm³ by 5 eV. The sphere's plasmon needs ε₁ near −3.5 and a small ε₂.", "From 6.49 eV to 8 eV, the highest that is looked at, ε₁ is negative for one polarisation and positive for another, and that is the widest of several such stretches. But to count as hyperbolic it has to be larger in size than ε₂ in both, and no such range is 0.05 eV wide. Within that stretch it comes nearest at 7.68 eV, where ε is 1.2 + 6.5i along a, −1.1 + 7.1i along b and −0.24 + 6.5i along c.", "The remaining notes are on the crystal's structure and ground state.", "The magnetic order is undecided, since the lowest states are too close to rank with confidence."]}, "run_times": {"this_property": ["r²SCAN single point with independent-particle optics (5 atoms, 1,728 k-points, 864-point k-mesh for the optics, 75 bands, k·p interpolation between the k-points, spin-polarised): 90 s on 4 vCPUs (AMD EPYC)."]}}